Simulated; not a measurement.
{"formula": "Ba3Cr2O8", "space_group": "R-3m", "property": "the electronic and static permittivities, Born charges and optical vibrations at Γ", "method": {"name": "the dielectric response, starting from the crystal as relaxed in r²SCAN+D3", "program": "our DFT code", "run_in": "r²SCAN+U+rVV10, with HSE06's ε∞", "as_run": ["In r²SCAN+D3 the gap is under 0.3 eV, so the crystal was relaxed again in r²SCAN+U+rVV10, with a U of 1 eV on Cr. Its cell is then 0.5% smaller, and its gap on the k-mesh is 0.43 eV."], "in_general": "Perturbation theory gives the electronic permittivity and, except in most magnets, the Born charges. Where it can't take the ground state's functional, another stands in. Harmonic vibrations give the ions' part. Against measurements, r²SCAN's electronic permittivity was typically 5% off (HSE06's 2%), at worst 31% high or 66% low, and the top frequency 3%. Across 120 crystals, r²SCAN's static permittivity was typically 4% off below 20, and 21% above. Our DFT code gives the electrons' response and force constants. A repeat uses VASP. Our own scripts take slopes where runs give only forces or Berry phases, impose symmetry and sum rules, find the modes, and apply Gonze and Lee's formulas."}, "caution": "Some of these results are doubtful; see the notes after them.", "structure": {"cell": {"a": 5.719, "c": 21.338}, "sites": [["Ba", "3a", 0, 0, 0], ["Ba", "6c", 0, 0, 0.2058], ["Cr", "6c", 0, 0, 0.4069], ["O", "6c", 0, 0, 0.3282], ["O", "18h", 0.1612, 0.8388, 0.5656]], "relaxed_in": "r²SCAN+D3", "starting_structure": "a measured one from the Crystallography Open Database"}, "values": {"electronic_permittivity": "3.76 (in HSE06, on the structure from r²SCAN+U+rVV10)", "static_permittivity": 23.3, "refractive_index": "1.938 (in HSE06, on the structure from r²SCAN+U+rVV10)", "birefringence": "0.009 (in HSE06, on the structure from r²SCAN+U+rVV10)", "lowest_optical_vibration_at_Γ_in_cm⁻¹": "40 (in r²SCAN+U+rVV10)", "highest_vibration_at_Γ_without_the_longitudinal_shift_in_cm⁻¹": "856 (in r²SCAN+U+rVV10)", "highest_vibration_at_Γ_with_the_longitudinal_shift_in_cm⁻¹": 920}, "notes_on_the_results": {"notes": ["In r²SCAN+D3 the gap is under 0.3 eV, so the crystal was relaxed again in r²SCAN+U+rVV10, with a U of 1 eV on Cr. Its cell is then 0.5% smaller, and its gap on the k-mesh is 0.43 eV.", "Our DFT code calculated the vibrations at Γ and the Born charges in r²SCAN+U+rVV10, from the forces and the Berry phases with atoms moved, for the relaxed crystal, in its magnetic order and averaged over that order's domains. Perturbation theory here doesn't take that functional with spin, so the electronic permittivity is HSE06's, on the same structure. In our tests HSE06's electronic permittivity was 5% below the measured one in MnO, and 7 to 25% below PBEsol+U's in four oxides.", "Electronic permittivity ε∞, with the ions held: 3.74 in the plane of a and b and 3.78 along c, with a mean of 3.76. Well below the gap and above the vibrations, the mean gives a refractive index of 1.938, and the birefringence is 0.009, with the higher index for a field along c.", "Born charges in e, as means over directions: Ba1 +2.72 (principal values +2.33, +2.92 and +2.92), Ba2 +3.10 (principal values +2.86, +2.86 and +3.56), Cr +3.53, O1 −1.87 (principal values −3.39, −1.11 and −1.11), O2 −2.04 (principal values −3.34, −1.41 and −1.38).", "Static permittivity, with the ions free and the cell held: 29.6 in the plane of a and b and 10.6 along c, with a mean of 23.3. Of the 19.5 that the ions add to the mean, 10.9 comes from the vibration at 40 cm⁻¹ (kinetic energy 61% Ba and 37% O), 4.24 from that at 110 cm⁻¹ (57% Ba and 33% O) and 1.65 from that at 168 cm⁻¹ (36% Ba, 33% O and 31% Cr). The polar vibrations' mean frequency, weighted by what each adds and taken over inverse squares, is 52 cm⁻¹.", "Optical vibrations at Γ, without the longitudinal shift, run from 40 to 856 cm⁻¹, and number 36. The lowest one's kinetic energy is 61% Ba and 37% O, and the highest one's 95% O. With the field that a long polar wave brings, the highest frequency in any direction is 920 cm⁻¹, and that vibration's kinetic energy is 74% O and 26% Cr.", "A comparison in PBEsol, with a U of 2.8 eV on Cr, without dispersion forces, on the crystal relaxed again, gave no result. One of its runs stopped before its end."], "on_the_method": {"caveats": ["Our DFT code calculated the vibrations at Γ and the Born charges in r²SCAN+U+rVV10, from the forces and the Berry phases with atoms moved, for the relaxed crystal, in its magnetic order and averaged over that order's domains. Perturbation theory here doesn't take that functional with spin, so the electronic permittivity is HSE06's, on the same structure. In our tests HSE06's electronic permittivity was 5% below the measured one in MnO, and 7 to 25% below PBEsol+U's in four oxides."]}}, "run_times": {"this_calculation": ["Our DFT code, r²SCAN+U+rVV10 single point, 3 runs (26 atoms, spin-polarised): from 12 s to 35 s (both of those: 30 k-points) on 16 vCPUs (AMD EPYC), summing to 77 s.", "Our DFT code, r²SCAN+U+rVV10 search for the lowest filling of the orbitals (26 atoms, 9 k-points, spin-polarised, light settings): 4.2 min on 4 vCPUs (AMD EPYC).", "Our DFT code, r²SCAN+U+rVV10 relaxation, 2 runs (26 atoms, spin-polarised): 88 s (120 k-points, 2 steps) and 1.8 min (50 k-points, 10 steps) on 16 vCPUs.", "Our DFT code, r²SCAN+U+rVV10 single point with band energies, 2 runs (26 atoms, 120 k-points, spin-polarised): 1.7 min (bands at 21 k-points) and 2.0 min (bands at 106 k-points) on 16 vCPUs (Intel Xeon).", "Our DFT code, r²SCAN+U+rVV10 finite-difference Γ-point phonons with their ground state, 2 runs (26 atoms, spin-polarised): 2.7 h (120 k-points) and 3.8 h (405 k-points) on 16 vCPUs.", "Our DFT code, r²SCAN+U+rVV10 single point with Berry-phase polarisation, 25 runs (26 atoms, 7×7×7 k-mesh, spin-polarised): 3.1 to 12 min each on 32 vCPUs, summing to 2.7 h.", "Our DFT code, HSE06 single point (26 atoms, 24 k-points, spin-polarised): 12 min on 16 vCPUs (Intel Xeon).", "Our DFT code, HSE06 DFPT permittivity and Born charges with their ground state (26 atoms, 24 k-points, spin-polarised): 55 min on 32 vCPUs (AMD EPYC).", "Our DFT code, PBEsol+U single point, 2 runs (26 atoms, 30 k-points, spin-polarised): 40 to 58 s each on 4 vCPUs (AMD EPYC).", "Our DFT code, PBEsol+U single point (26 atoms, 120 k-points, spin-polarised): 51 s on 16 vCPUs (AMD EPYC).", "Our DFT code, PBEsol+U search for the lowest filling of the orbitals (26 atoms, 9 k-points, spin-polarised, light settings): 2.3 min on 4 vCPUs (AMD EPYC).", "Our DFT code, PBEsol+U relaxation, 2 runs (26 atoms, spin-polarised): 51 s (120 k-points, 2 steps) and 2.2 min (50 k-points, 12 steps) on 16 vCPUs (AMD EPYC).", "Our DFT code, PBEsol+U single point with band energies, 2 runs (26 atoms, 120 k-points, spin-polarised): 49 s (bands at 20 k-points) and 75 s (bands at 102 k-points) on 16 vCPUs.", "Our DFT code, PBEsol+U DFPT Γ-point phonons, permittivity and Born charges with their ground state, unfinished (26 atoms, 120 k-points, spin-polarised): 5.0 h on 16 vCPUs (AMD EPYC).", "Together these used 308 vCPU-hours."]}}